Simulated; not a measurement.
{"formula": "BaSrYSbO6", "space_group": "F-43m", "property": "second-order optical susceptibility", "method": {"name": "r²SCAN perturbation theory to third order, for the electrons at low frequency with the ions held", "program": "The DFT code, with our own scripts for the figures over directions", "known_error": "In our tests on 17 crystals with gaps over 1.5 eV in r²SCAN, a main entry was typically 15% from the one measured with infrared light and at worst 3 times it, in NaNO₂, and small entries were far rougher."}, "notes": ["The response has local fields but no excitons, and keeps r²SCAN's own gap, which is about 4.7 eV on its k-mesh, though a mesh can miss the band edges.", "d is half of χ⁽²⁾, in Voigt's notation with x, y and z along a, b and c. Symmetry, and Kleinman's at low frequency, gives the entries that aren't listed, and all change sign in the inverted crystal.", "A powder's d is Kurtz and Perry's root mean square over orientations, which ignores phase matching. The largest d is a size, without its sign.", "Miller's ratio is the powder's d over the cube of the mean linear susceptibility.", "A direction in square brackets is a lattice vector's.", "The values leave out spin–orbit coupling.", "The remaining notes are on the crystal's structure and ground state.", "The gap in r²SCAN is typically 20 to 30% too narrow, by our tests."], "caution": "Some of these results are doubtful; see the notes after them.", "structure": {"cell": {"a": 8.373}, "sites": [["Ba", "4a", 0, 0, 0], ["Sr", "4b", 0.5, 0.5, 0.5], ["Y", "4c", 0.25, 0.25, 0.25], ["Sb", "4d", 0.75, 0.75, 0.75], ["O", "24g", 0.5135, 0.25, 0.25]], "relaxed_in": "r²SCAN", "starting_structure": "a calculated one from the Materials Project"}, "values": {"powder_d_pm_per_V": 0.18, "largest_d_with_pump_and_harmonic_polarised_alike_pm_per_V": 0.24, "light_polarised_for_that_d": "along [111]", "d_pm_per_V": {"d14": -0.21}, "refractive_index": 1.953, "miller_ratio_pm_per_V": 0.008}, "ground_state": {"method": "r²SCAN", "program": "dft", "energy_above_hull_meV_per_atom": 27, "magnetic_order": "none"}, "notes_on_the_results": {"notes": ["A vibration at Γ is imaginary, at 126i cm⁻¹, so in r²SCAN the crystal would distort, unless zero-point motion or heat holds it. The values are for the structure as it stands.", "The remaining notes are on the crystal's structure and ground state.", "Another structure of this formula, one from the Materials Project in space group P222, lies 12 meV per atom below the crystal."]}, "run_times": {"this_property": ["r²SCAN DFPT Raman tensors and χ⁽²⁾ with their ground state (10 atoms, 3×3×3 k-mesh, 4×4×4 k-mesh for the density and further k-points of its own for the field's response): 18 s on 16 vCPUs (Intel Xeon)."]}}